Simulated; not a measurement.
{"formula": "CaLa3Sn2", "space_group": "Ibam", "property": "a calculation that gave no result", "of": {"calculation": "magnetocrystalline anisotropy", "settings": {"functional": "r2SCAN", "self-consistent": false}}, "method": {"name": "magnetocrystalline anisotropy, for the crystal as relaxed in r²SCAN", "program": "dft"}, "notes": ["The remaining notes are on the crystal's structure and ground state.", "r²SCAN can give a metal moments that are too large, or that the real one lacks, and can choose the wrong order."], "structure": {"cell": {"a": 6.824, "b": 17.801, "c": 6.723}, "sites": [["Ca", "4a", 0, 0, 0.25], ["La", "4b", 0.5, 0, 0.25], ["La", "8j", 0.2493, 0.3194, 0], ["Sn", "8j", 0.2462, 0.132, 0]], "relaxed_in": "r²SCAN", "starting_structure": "a calculated one from the Alexandria database"}, "ground_state": {"method": "r²SCAN", "program": "dft", "energy_above_hull_meV_per_atom": 18, "magnetic_order": "ferromagnetic"}, "notes_on_the_results": {"notes": ["The anisotropy is not settled, since the spins' response to spin–orbit coupling could not be solved."]}, "run_times": {"this_calculation": ["r²SCAN single point with force-theorem magnetic anisotropy, stopped by an error (12 atoms, 128 k-points, spin-polarised): 86 s on 16 vCPUs (Intel Xeon)."]}}